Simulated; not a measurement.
{"formula": "BaCaRh2Si2", "space_group": "P4mm", "property": "optical response and colour of a metal", "method": {"name": "r²SCAN+rVV10", "program": "dft", "known_error": "In our tests on 21 metals, its reflectance near 633 nm missed the measured one by 4 percentage points in the median, but by 19 to 28 in copper, TiN and AuAl₂, and in an earlier test by 38 in VN."}, "notes": ["The spectrum is that of independent particles, without local fields or spin–orbit coupling. The free electrons' damping isn't calculated, but taken as 0.1 eV. The transitions between bands are smeared by 0.1 eV, and their lifetimes, which would smooth peaks and dips, are left out.", "A reflectance is a flat surface's at normal incidence, and the colour is that of its mirror reflection in daylight. They and ε are means over polarisations. The film is free-standing and has that mean ε, and the sunlight is AM1.5G. The sphere is far smaller than the wavelength, and a value for a range is a mean over photon energy. The dip is the lowest clear local minimum from 390 to 750 nm, and its place is only rough.", "These are the figures of the magnetic order that is given, and can change much with that order. The plasma energy and colour can be far off if the moments are false.", "The lowest plasmon is taken as the first energy at which ε₁ rises through zero with an ε₂ under 2, or under 5 if that zero is sharp. The strongest peak of energy loss can lie far higher. Over 8 eV ε₁ often grazes zero, so the plasmon can be many eV wide, and another zero could have counted. Its energy hasn't been tested against measurement."], "caution": "The crystal's structure or ground state is in some doubt; see the notes after the results.", "structure": {"cell": {"a": 4.074, "c": 8.543}, "sites": [["Ba", "1a", 0, 0, 0], ["Ca", "1b", 0.5, 0.5, 0.3808], ["Rh", "2c", 0.5, 0, 0.656], ["Si", "1a", 0, 0, 0.51], ["Si", "1b", 0.5, 0.5, 0.7982]], "relaxed_in": "r²SCAN+rVV10", "starting_structure": "a calculated one from the Open Quantum Materials Database"}, "values": {"unscreened_plasma_energy_of_free_electrons_eV": 2.9, "least_unscreened_plasma_energy_over_polarisations_eV": 2.84, "polarisation_of_plasmon_and_onset": "none, as they are those of the mean ε", "lowest_plasmon_eV": 11.29, "interband_onset_eV": null, "reflectance_percent": {"450 nm": 36, "550 nm": 44, "633 nm": 48, "650 nm": 49}, "permittivity_at_633_nm": {"ε1": 0.32, "ε2": 12}, "dip_in_reflectance": {"wavelength_nm": 430, "reflectance_percent": 33}, "interband_ε2": {"0.5 eV": 24, "0.75 eV": 29, "1 eV": 27, "1.25 eV": 19, "1.5 eV": 15, "2 eV": 12, "3 eV": 8.8, "5 eV": 4.9}, "colour_CIELAB": {"L*": 73, "a*": 1, "b*": 9, "C*": 9}, "sunlight_absorbed_by_an_opaque_piece_percent": 51, "daylight_through_a_10_nm_film_percent": 37, "width_of_hyperbolic_range_eV": 0.0, "absorption_of_a_small_sphere_in_water_um2_per_um3": {"400 to 700 nm": 22, "700 to 1350 nm": 7.2}, "mean_interband_ε2_from_800_to_2500_nm": 24}, "ground_state": {"method": "r²SCAN+rVV10", "program": "dft", "energy_above_hull_meV_per_atom": 23, "magnetic_order": "ferromagnetic", "kind_of_order_is_decided_in_this_method": false}, "notes_on_the_results": {"notes": ["The free electrons' plasma energy is 2.90 eV (2.9 across c and 2.8 along c). The mean ε₁ first rises through zero at 0.47 eV, but with an ε₂ of 30 that is too damped to count as a plasmon. The lowest zero that is sharp, or has little loss, is the plasmon at 11.29 eV.", "Up to 8 eV, the mean ε₂ of the transitions between bands has a local peak of 29 at 0.7 eV. It is already over 1 at 0.3 eV, the lowest energy that is looked at, so no onset is given. A clear window, in which it stays under 1 just above the plasmon, is looked for only where the plasmon lies under 5 eV.", "At 633 nm, by axis, ε is 3.0 + 14i across c and −5.0 + 8.8i along c. Depending on the polarisation, it reflects 45% across c and 55% along c, a contrast of 11 points by the unrounded values.", "Between 0.5 and 5 eV, a small sphere of it in water absorbs with its most prominent peak at 2.68 eV, where its cross-section for each volume is 29 μm² per μm³ and ε is 0.01 + 4.7i. By 5 eV that cross-section has risen further, to 71. The sphere's plasmon needs ε₁ near −3.5 and a small ε₂.", "From 3.12 eV to 5.29 eV, ε₁ is negative for one polarisation and positive for another, and that is the widest of several such stretches. But to count as hyperbolic it has to be larger in size than ε₂ in both, and no such range is 0.05 eV wide. Within that stretch it comes nearest at 3.64 eV, where ε is −2.9 + 7.4i across c and 1.8 + 4.4i along c.", "The remaining notes are on the crystal's structure and ground state.", "The magnetic order is undecided, since no order with opposed spins was tried. DFT often gives a metal weak moments that the real one lacks, so this one's may not be real."]}, "run_times": {"this_property": ["r²SCAN+rVV10 single point with independent-particle optics (6 atoms, 576 k-points, 93 bands, k·p interpolation between the k-points, spin-polarised): 2.3 min on 4 vCPUs (AMD EPYC)."]}}